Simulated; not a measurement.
{"formula": "C17H14O7", "space_group": "P-1", "property": "band gap", "method": {"name": "HSE06, without phonons or spin–orbit coupling, but for the values that name the coupling", "program": "dft", "known_error": ""}, "notes": ["Coordinates of k are in the reciprocal axes of the conventional cell."], "values": {"band_gap_eV": 2.69, "gap_type": "indirect, but nearly direct", "valence_top_at": "Γ", "conduction_bottom_at": "zone-boundary point k = (0, 0.5, −0.5)", "least_direct_gap_eV": 2.72, "least_direct_gap_at": "Γ", "band_gap_with_spin_orbit_eV": 2.69}, "structure": {"cell": {"a": 6.554, "b": 8.432, "c": 13.538, "alpha": 101.32, "beta": 104.64, "gamma": 96.89}, "sites": [["C", "2i", 0.0103, 0.0301, 0.3182], ["C", "2i", 0.0165, 0.808, 0.6523], ["C", "2i", 0.0734, 0.262, 0.6912], ["C", "2i", 0.0737, 0.7159, 0.2468], ["C", "2i", 0.1044, 0.0988, 0.6558], ["C", "2i", 0.1229, 0.252, 0.0367], ["C", "2i", 0.1611, 0.7754, 0.594], ["C", "2i", 0.188, 0.848, 0.2272], ["C", "2i", 0.251, 0.0617, 0.5972], ["C", "2i", 0.2771, 0.9014, 0.5657], ["C", "2i", 0.3123, 0.3642, 0.3698], ["C", "2i", 0.3199, 0.1313, 0.9266], ["C", "2i", 0.3527, 0.8508, 0.173], ["C", "2i", 0.3814, 0.9879, 0.8809], ["C", "2i", 0.4216, 0.2836, 0.9218], ["C", "2i", 0.4174, 0.7081, 0.1278], ["C", "2i", 0.458, 0.0032, 0.1674], ["H", "2i", 0.0046, 0.2064, 0.0727], ["H", "2i", 0.0228, 0.4891, 0.244], ["H", "2i", 0.0601, 0.3368, 0.9901], ["H", "2i", 0.1314, 0.548, 0.6004], ["H", "2i", 0.2698, 0.3154, 0.0979], ["H", "2i", 0.3022, 0.8702, 0.8855], ["H", "2i", 0.3346, 0.4282, 0.451], ["H", "2i", 0.3429, 0.5896, 0.1323], ["H", "2i", 0.3206, 0.2868, 0.6041], ["H", "2i", 0.3779, 0.4467, 0.3284], ["H", "2i", 0.3873, 0.8719, 0.5201], ["H", "2i", 0.3892, 0.2567, 0.3671], ["H", "2i", 0.3723, 0.3957, 0.954], ["H", "2i", 0.4122, 0.1155, 0.2016], ["O", "2i", 0.0858, 0.3162, 0.3159], ["O", "2i", 0.0955, 0.5601, 0.2094], ["O", "2i", 0.1512, 0.0019, 0.2623], ["O", "2i", 0.1626, 0.1102, 0.9729], ["O", "2i", 0.1707, 0.3862, 0.6712], ["O", "2i", 0.1959, 0.622, 0.5646], ["O", "2i", 0.3658, 0.1845, 0.5735]], "relaxed_in": "r²SCAN+rVV10", "starting_structure": "a measured one from the Crystallography Open Database"}, "ground_state": {"method": "r²SCAN+rVV10", "program": "dft", "energy_above_hull_meV_per_atom": 260, "band_gap_eV": 2.06, "magnetic_order": "none"}, "notes_on_the_results": {"notes": ["Spin–orbit coupling doesn't change the gap in r²SCAN on this structure, and so is taken not to change HSE06's."]}, "run_times": {"this_property": ["HSE06 single point with band energies (76 atoms, 18 k-points, bands at 6 k-points): 43 s on 32 vCPUs (AMD EPYC).", "r²SCAN single point, 2 runs (76 atoms): 9 s (18 k-points) and 27 s (72 k-points) on 16 vCPUs (AMD EPYC).", "r²SCAN single point with band energies, 2 runs (76 atoms, 18 k-points): 18 s (bands at 29 k-points) and 44 s (bands at 89 k-points) on 16 vCPUs (AMD EPYC).", "r²SCAN+SOC single point with band energies (76 atoms, 18 k-points, with a search for the band edges over many further k-points): 34 s on 16 vCPUs (AMD EPYC).", "Together these used 58 vCPU-minutes.", "Of these, the runs added for a study of the band edges with spin–orbit coupling (methods run: r²SCAN, r²SCAN+SOC) used 35 vCPU-minutes.", "A calculation may also rest on runs that weren't added for it."]}}